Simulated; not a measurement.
{"formula": "Nb3In", "space_group": "Pm-3n", "property": "shifts of the vibrations at Γ with pressure", "method": {"name": "harmonic modes at Γ, from force constants by perturbation theory in r²SCAN, in cells with 2% less and more volume, with the shape and atoms relaxed", "program": "The DFT code, with our own scripts for the modes and their slopes", "known_error": "In our only test on a metal, Sb, the slope was nearly twice the measured one, while in 14 insulators without moments, half of 62 measured slopes, all under 10 cm⁻¹ per GPa, were met within 0.4."}, "notes": ["A Grüneisen parameter is −d ln ν/d ln V, and a slope is that times the frequency over the bulk modulus, both at zero pressure and 0 K.", "In our tests, two codes' Grüneisen parameters differed by up to 0.15 for lines above 170 cm⁻¹, and mostly by up to 0.4 for those from 90 to 150, and none under 90 was compared. For a line near 90 cm⁻¹ that pressure softens fast, they were −5.9 and −4.4.", "The k-points can move a metal's low modes far: in our tests a denser mesh raised one by half in one metal, and made a large imaginary one real in another.", "The remaining notes are on the crystal's structure and ground state.", "A real form can lie above another if it is made at high pressure or temperature. DFT can also misrank two forms, as r²SCAN puts rutile above anatase, and hcp Co above bcc."], "caution": "Some of these results are doubtful; see the notes after them.", "values": {"highest_mode_slope_cm-1_per_GPa": 1.0, "highest_mode_gruneisen_parameter": 0.83, "least_gruneisen_parameter_of_modes_from_50_cm-1": 0.83, "modes": [{"frequency_cm-1": 67, "symmetry": "T1g", "allowed_in": "neither Raman nor infrared", "gruneisen_parameter": 2.8, "slope_cm-1_per_GPa": 1.2, "kinetic_energy_and_motion": "Nb 100%"}, {"frequency_cm-1": 77, "symmetry": "T2u", "allowed_in": "neither Raman nor infrared", "gruneisen_parameter": 3.1, "slope_cm-1_per_GPa": 1.5, "kinetic_energy_and_motion": "Nb 61%, In 39%"}, {"frequency_cm-1": 124, "symmetry": "T2g", "allowed_in": "Raman", "gruneisen_parameter": 1.6, "slope_cm-1_per_GPa": 1.2, "kinetic_energy_and_motion": "Nb 100%"}, {"frequency_cm-1": 137, "symmetry": "T1u", "allowed_in": "infrared", "gruneisen_parameter": 1.5, "slope_cm-1_per_GPa": 1.2, "kinetic_energy_and_motion": "Nb 84%, In 16%"}, {"frequency_cm-1": 177, "symmetry": "Eg", "allowed_in": "Raman", "gruneisen_parameter": 2.33, "slope_cm-1_per_GPa": 2.6, "kinetic_energy_and_motion": "Nb 100%"}, {"frequency_cm-1": 193, "symmetry": "T2u", "allowed_in": "neither Raman nor infrared", "gruneisen_parameter": 2.15, "slope_cm-1_per_GPa": 2.6, "kinetic_energy_and_motion": "In 61%, Nb 39%"}, {"frequency_cm-1": 197, "symmetry": "T1u", "allowed_in": "infrared", "gruneisen_parameter": 1.66, "slope_cm-1_per_GPa": 2.0, "kinetic_energy_and_motion": "In 55%, Nb 45%"}, {"frequency_cm-1": 198, "symmetry": "A2g", "allowed_in": "neither Raman nor infrared", "gruneisen_parameter": 0.83, "slope_cm-1_per_GPa": 1.0, "kinetic_energy_and_motion": "Nb 100%"}], "bulk_modulus_GPa": 161}, "structure": {"cell": {"a": 5.306}, "sites": [["Nb", "6c", 0.25, 0, 0.5], ["In", "2a", 0, 0, 0]], "relaxed_in": "r²SCAN", "starting_structure": "a measured one from the Crystallography Open Database"}, "ground_state": {"method": "r²SCAN", "program": "dft", "energy_above_hull_meV_per_atom": 33, "magnetic_order": "none"}, "notes_on_the_results": {"notes": ["If it's really a metal, free electrons largely hide the infrared lines.", "Its harmonic spectrum, by frozen waves, has a mode of 57i cm⁻¹ at X, so the crystal may distort at 0 K, and all of this is for the undistorted structure.", "The remaining notes are on the crystal's structure and ground state.", "The crystal lies 33 meV per atom above another structure of this formula, one from Alexandria in space group P4/mmm."]}, "run_times": {"this_property": ["r²SCAN relaxation in a fixed cell, 2 runs (8 atoms, 686 k-points, 1 step): 5 to 6 s each on 16 vCPUs (AMD EPYC).", "r²SCAN relaxation in a fixed cell (8 atoms, 686 k-points, 1 step): 15 s on 4 vCPUs (AMD EPYC).", "r²SCAN DFPT Γ-point phonons with their ground state, 3 runs (8 atoms, 686 k-points): 2.3 to 2.7 min each on 16 vCPUs (AMD EPYC), summing to 7.6 min.", "Together these used 2.1 vCPU-hours."]}}